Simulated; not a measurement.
{"formula": "Ba3Fe10SnO20", "space_group": "C2/m", "property": "Mössbauer parameters", "of": {"nucleus": "119Sn"}, "method": {"name": "r²SCAN", "program": "dft", "known_error": "In our tests its isomer shifts missed 27 measured ones by 0.12 mm/s on average, and its splittings were typically a quarter off, and too large for tin(II)."}, "notes": ["The parameters are for atoms at rest. Velocities are for the γ ray of 23.87 keV. They are calculated without the U, on the structure and in the magnetic order that r²SCAN+U gave. The splitting has the sign of eQVzz, for the excited level's tabulated quadrupole moment Q of −132 mb (Stone, IAEA, INDC(NDS)-0833, 2021).", "The hyperfine field rests on the calculated magnetic order, leaves out its orbital and dipolar parts, and isn't given as a value. At Sb in Pd₂MnSb it was 15% too large (Phys. Rev. C 13, OSTI 7362589).", "The isomer shift is against CaSnO₃ or SnO₂, from the density at the nucleus by a straight line that is fitted to the measured shifts of 27 sites. How well it ranks similar crystals hasn't been tested.", "Spin–orbit coupling is left out, which can move the gradients at and beside Sn. In our tests it moved some heavy elements' by next to nothing, and Bi's in Bi₂Se₃ by over half.", "The gradients are those of the magnetic state, whose order, uneven filling of the orbitals or slight distortion can give a site a gradient or an asymmetry that the structure's symmetry forbids.", "The remaining notes are on the crystal's structure and ground state.", "In our tests on oxides, the gap in r²SCAN with a U missed measured ones by 0.5 eV on average, and was about as often too wide as too narrow.", "r²SCAN+U can choose the wrong magnetic order, or give one to a crystal that really has none."], "structure": {"cell": {"a": 16.153, "b": 11.904, "c": 5.256, "beta": 107.84}, "sites": [["Ba", "2a", 0, 0, 0], ["Ba", "4i", 0.28, 0, 0.2674], ["Fe", "4h", 0, 0.3635, 0.5], ["Fe", "8j", 0.1386, 0.2834, 0.166], ["Fe", "8j", 0.1443, 0.1375, 0.6576], ["Sn", "2b", 0, 0.5, 0], ["O", "4i", 0.0988, 0, 0.5167], ["O", "4i", 0.4351, 0, 0.6055], ["O", "8j", 0.0741, 0.3782, 0.8863], ["O", "8j", 0.0833, 0.2548, 0.4279], ["O", "8j", 0.1416, 0.1426, 0.0104], ["O", "8j", 0.24, 0.3607, 0.3252]], "relaxed_in": "r²SCAN+U (U = 2.5 eV on Fe)", "starting_structure": "a calculated one from the Materials Project"}, "values": {"sites": {"Sn": {"isomer_shift_mm_per_s": 0.2, "quadrupole_splitting_mm_per_s": 0.82, "Vzz_1e21_V_per_m2": -9.93, "asymmetry": 0.04, "Vzz_axis": "at 14° to its shortest bond (to O)", "contact_hyperfine_field_T": null}}}, "ground_state": {"method": "r²SCAN+U", "program": "dft", "energy_above_hull_meV_per_atom": 15, "magnetic_order": "antiferromagnetic"}, "notes_on_the_results": {"notes": ["At Sn the calculation gives a contact hyperfine field of zero.", "By Löwdin's projections, Sn's valence shell holds 0.84 s and 1.54 p electrons, of which the p orbital along the axis of Vzz holds 0.53 electrons, and the two across it 0.51 each on average. These counts move charge from anions to cations, so they compare only between sites with like neighbours, and to about 0.03 electron. In our tests an imbalance of under 0.2 electron followed the gradient poorly. In a few test crystals an s electron was worth about +3.6 mm/s of shift, and a p electron −0.4."]}, "run_times": {"this_property": ["r²SCAN single point, 2 runs (68 atoms, spin-polarised): 32 s (12 k-points) and 36 s (48 k-points) on 16 vCPUs (AMD EPYC).", "r²SCAN single point with electric field gradients (68 atoms, 48 k-points, spin-polarised): 2.0 min on 16 vCPUs (AMD EPYC).", "r²SCAN single point (68 atoms, 48 k-points, spin-polarised): 4.0 min on 16 vCPUs (AMD EPYC).", "Together these used 1.9 vCPU-hours."]}}